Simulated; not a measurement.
{"formula": "Gd3ScO6", "space_group": "Cmc2_1", "property": "Bader charges", "method": {"name": "r²SCAN, with Bader's analysis of the density", "program": "our DFT code", "known_error": "In our tests on over 100 crystals, our DFT code's and VASP's mean charges of an element differed by 0.01 e in the median, and by about 0.3 e at most, in perchlorates, where our DFT code's match a calculation with all the electrons."}, "notes": ["Sites are numbered by element in the order of the structure's list, and are given only where an element's atoms differ by 0.05 e or more.", "A Bader charge is not an oxidation state: in a salt it's usually smaller, and in an alloy it also counts how the atoms share the space.", "Our own script averages the atoms' charges, and gives any maximum of the density on a bond between two like atoms of a non-metal or metalloid to those atoms.", "The remaining notes are on the crystal's structure and ground state.", "The gap in r²SCAN is typically 20 to 30% too narrow, by our tests.", "r²SCAN can choose the wrong magnetic order, or give one to a crystal that really has none."], "caution": "The crystal's structure or ground state is in some doubt; see the notes after the results.", "values": {"mean_charges_e": {"Gd": 2.13, "Sc": 2.0, "O": -1.4}, "charges_of_unlike_sites_e": {"O1": -1.4, "O2": -1.44, "O3": -1.38, "O4": -1.39}, "mean_basin_volumes_Å3": {"Gd": 14.6, "Sc": 9.6, "O": 14.6}}, "structure": {"cell": {"a": 9.063, "b": 11.091, "c": 5.597}, "sites": [["Gd", "4a", 0, 0.1033, 0], ["Gd", "8b", 0.1993, 0.3877, 0.0514], ["Sc", "4a", 0, 0.3392, 0.5671], ["O", "4a", 0, 0.2777, 0.2264], ["O", "4a", 0, 0.4827, 0.8234], ["O", "8b", 0.1548, 0.25, 0.7412], ["O", "8b", 0.1599, 0.0135, 0.2743]], "relaxed_in": "r²SCAN", "starting_structure": "a calculated one from the Open Quantum Materials Database"}, "ground_state": {"method": "r²SCAN", "program": "our DFT code", "energy_above_hull_meV_per_atom": 58, "magnetic_order": "antiferromagnetic", "kind_of_order_is_decided_in_this_method": false}, "notes_on_the_results": {"notes": ["The remaining notes are on the crystal's structure and ground state.", "The crystal lies 58 meV per atom above another structure of this formula, one built by analogy with a form of Ho₃ScO₆, in space group R-3.", "The magnetic order is undecided, since the lowest states are too close to rank with confidence.", "The gap depends on the order: in r²SCAN and on the same k-points, another state, with a net moment of 7.0 μB per formula unit, has a gap that is 0.08 eV narrower."]}, "run_times": {"this_property": ["Our DFT code, r²SCAN single point with Bader charges (20 atoms, 128 k-points, spin-polarised): 65 s on 16 vCPUs (AMD EPYC)."]}}